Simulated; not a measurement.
{"property": "cleavage", "host": "VC", "host_structure": "rock-salt", "plane": "(1 1 0)", "series": ["The cleavage of rock-salt VC", "The cleavage of rock-salt crystals on (1 1 0)"], "definition": "The work of separation is the energy to part the crystal at a cut, per unit area, and so is the sum of the two new faces' energies. The rigid one moves the two sides apart with no atom relaxed, and the traction is its slope with the opening. The cut is the one with the lowest relaxed work that was found in the plane's own cell, and the lowest work also counts any wider cell that was searched. Griffith's toughness is the stress intensity at which a sharp mode-I crack on this plane releases the lowest work, by anisotropic elasticity in plane strain. It is given as a range over the directions of the crack's front. It leaves out lattice trapping and plastic flow, so a ductile metal's real toughness is far higher. The z axis is the plane's normal, so a slab's upper face is (1 1 0).", "method": "r²SCAN in VASP 6.6.1 (a patched build), on 22 atoms that are 16.1 Å thick, in a cell of 2.93 × 4.14 Å, with about 12.5 Å of vacuum once they're apart. The learned potential PET-MAD ranked 2 cuts of the plane's own cell, and searched the lowest for other forms, in 34 relaxations from shakes and bursts of heat. It searched 3 doubled cells likewise, for reconstructions and stepped cuts, in 954 more. r²SCAN then relaxed the starts that are listed, and every value and structure here is DFT's. No atom was added or removed, and a reconstruction of a longer period would be missed. Proposed forms in which a layer peels off were left out, since in a metastable crystal they begin another phase. So were clean faces on which the search's heat or hard shakes had put an atom on another element's site, or sunk one metal below another, which takes diffusion. The slab's middle, with 6 of its atoms, was held as in the crystal. The rest was relaxed on 64 k-points, and the energy is on 180 k-points, with Methfessel–Paxton smearing of 0.2 eV and, where its faces differ, a dipole correction. A relaxation had that only if the slab has a gap and its two vacuum levels differ by over 1 eV. The closed cell has the same points in the plane, and its cut was opened by lengthening its third vector, with fewer points along that as it opens, which can move the curve's tail by up to 3% of the work. All values are from plane waves to 600 eV and the PAW datasets V_sv_GW and C_GW_new. Stresses were corrected for the basis's Pulay stress. Moments, parallel on each face, were tried on any d elements among the atoms that lose bonds, and then also on any C or N that loses about three or more. A magnetic state is given if it's over 4 meV lower, so where moments are just setting in, a traction can be too high by a few per cent of the peak. PBEsol, RPBE and r²SCAN+rVV10 repeated the key energies, and the traction at r²SCAN's peak, as single points on its structures, strained to their own lattices, but for r²SCAN+rVV10, which is on r²SCAN's. The other functionals had the starting moments of r²SCAN's magnetic states, and tried no others. Bader's charges are from critic2. Neighbours are listed out to 2.53 Å, or to 1.22 times the nearest one's distance if that is more, and gaps are those on the k-mesh. There is no spin–orbit coupling, zero-point motion or temperature.", "known_errors": "The main method missed its check against published measurements, most of them taken from abstracts or at second hand: Griffith's toughness was off by 64% (1.3 MPa√m) at the median of 12 measured planes of metallic crystals, and too low in 9, as plastic flow adds to the real one, and the order was right in 60% of the pairs whose measurements differ by over 30%. The plane of lowest toughness was one that is seen to cleave most readily in 36 of 47 crystals. In a sample of planes, a finer k-mesh or a thicker slab moved the work by under 1%, but by 3% where a face reconstructs deeply. Single points in a second code, our DFT code, on the same structures gave most works within 2%, and all within about 4%. With dispersion a slab still attracts its images: twice the vacuum raised such functionals' works by up to 0.013 J/m², which is 3% of a layered crystal's. A harder search of the wider cells was then added wherever a wider form competes, except in metallic elements, but such a plane may have a still lower one. The traction is that of the cut of the lowest rigid work, and on the learned potential another cut's peak is over 10% lower in 4% of planes.", "doubts": ["Some of these results are doubtful; see the notes after them."], "rigid_work_of_separation_J_per_m2": {"r2SCAN": 7.46, "PBEsol": 7.96, "RPBE": 6.55, "r2SCAN+rVV10": 8.15}, "relaxed_work_of_separation_J_per_m2": {"r2SCAN": 6.45, "PBEsol": 6.85, "RPBE": 5.45, "r2SCAN+rVV10": 7.15}, "relaxed_work_of_separation_in_a_wider_cell_J_per_m2": {"r2SCAN": 4.47, "PBEsol": 4.99, "RPBE": 3.57, "r2SCAN+rVV10": 5.22}, "agreement_on_the_lowest_work": "The methods span 1.65 J/m², or 36% of their mean size.", "peak_traction_GPa": {"r2SCAN": 53.3, "PBEsol": 55.7, "RPBE": 47.7, "r2SCAN+rVV10": 55.1}, "agreement_on_the_traction": "The methods span 8 GPa, or 15% of their mean size.", "opening_at_the_peak_r2SCAN_ang": 0.53, "Griffith_toughness_r2SCAN_MPa_sqrt_m": [1.58, 1.62], "stiffness_along_the_normal_r2SCAN_GPa": 613, "cut": {"bonds_broken_in_the_cell": "4 V–C of 2.07 Å", "outermost_atoms": "1 V + 1 C on both faces", "gap_between_its_atomic_planes_ang": 1.47, "bonds_broken_per_nm2": 32.9, "rigid_work_per_broken_bond_r2SCAN_eV": 1.41}, "perfect_crystal_r2SCAN": {"space_group": "Fm-3m (225)", "conventional_cell_to_which_the_indices_refer": {"a_ang": 4.145}, "atoms": [{"element": "V", "neighbours_ang": "6 C at 2.072", "bader_charge_e": 1.6}, {"element": "C", "neighbours_ang": "6 V at 2.072", "bader_charge_e": -1.6}]}, "rigid_opening_r2SCAN": {"columns": ["opening_ang", "energy_J_per_m2", "traction_GPa", "largest_moment_muB"], "rows": ["0 | 0.0 | 0.31 | –", "0.15 | 0.251 | 30.4 | –", "0.3 | 0.843 | 46.4 | –", "0.45 | 1.597 | 52.6 | –", "0.53 | 2.022 | 53.3 | –", "0.6 | 2.394 | 52.8 | –", "0.8 | 3.392 | 47.1 | 0.53", "1.05 | 4.454 | 37.6 | 0.71", "1.4 | 5.521 | 24.2 | 0.92", "1.9 | 6.425 | 13.1 | 1.0", "2.6 | 7.039 | 5.55 | 1.03", "3.6 | 7.357 | 1.53 | 1.03", "apart | 7.461 | – | 1.04"]}, "starts_on_the_coarser_mesh_r2SCAN": [{"start": "the rigid cut", "work_J_per_m2": 6.45, "ended": "as the one given"}, {"start": "a shake of the best", "work_J_per_m2": 6.45}, {"start": "the potential's lowest", "cells": 2, "cut": "another, which is stepped", "work_J_per_m2": 4.47, "ended": "as the one given"}, {"start": "the potential's lowest", "cells": 2, "work_J_per_m2": 5.83}], "relaxed_slab_r2SCAN": {"work_function_eV": 4.36, "outermost_atoms_of_either_face": [{"element": "C", "depth_ang": 0.0, "moved_outwards_ang": 0.04, "moved_sideways_ang": 0.0, "neighbours_ang": "2 V at 2.059, 2 V at 2.085", "bader_charge_e": -1.36}, {"element": "V", "depth_ang": 0.23, "moved_outwards_ang": -0.18, "moved_sideways_ang": 0.0, "neighbours_ang": "2 C at 1.926, 2 C at 2.085", "bader_charge_e": 1.43}, {"element": "V", "depth_ang": 1.45, "moved_outwards_ang": 0.06, "moved_sideways_ang": 0.0, "neighbours_ang": "2 C at 2.059, 2 C at 2.073, 2 C at 2.117", "bader_charge_e": 1.58}, {"element": "C", "depth_ang": 1.48, "moved_outwards_ang": 0.03, "moved_sideways_ang": 0.0, "neighbours_ang": "2 V at 1.926, 2 V at 2.073, 2 V at 2.093", "bader_charge_e": -1.65}], "structure": {"cell_ang": [[2.931, 0.0, 0.0], [0.0, 4.145, 0.0], [0.0, 0.0, 27.2]], "atoms_ang": ["V 2.931 4.145 6.433", "C 0.000 -2.072 6.208", "V 4.396 6.217 7.654", "C 1.465 0.000 7.683", "V 5.861 8.289 9.177", "C 2.931 2.072 9.182", "V 7.327 10.362 10.645", "C 4.396 4.145 10.634", "V 8.792 12.434 12.111", "C 5.861 6.217 12.111", "V 10.257 14.506 13.577", "C 7.327 8.289 13.577", "V 11.723 16.578 15.042", "C 8.792 10.362 15.042", "V 13.188 18.651 16.508", "C 10.257 12.434 16.519", "V 14.653 20.723 17.976", "C 11.723 14.506 17.971", "V 16.119 22.795 19.499", "C 13.188 16.578 19.470", "V 17.584 24.868 20.721", "C 14.653 18.651 20.946"]}}, "slab_in_the_wider_cell_r2SCAN": {"cell": "4.14 × 5.86 Å", "sort": "a stepped cut, which shares the atoms otherwise between the sides", "work_function_eV": 4.18, "outermost_atoms_of_either_face": [{"element": "C", "depth_ang": 0.0, "neighbours_ang": "2 V at 2.049, 2 V at 2.083", "bader_charge_e": -1.45}, {"element": "V", "depth_ang": 0.21, "neighbours_ang": "2 C at 1.869, 2 C at 2.083", "bader_charge_e": 1.52}, {"element": "C", "depth_ang": 1.38, "neighbours_ang": "1 V at 1.868, 1 V at 2.010, 2 V at 2.080, 1 V at 2.186", "bader_charge_e": -1.48}, {"element": "V", "depth_ang": 1.52, "neighbours_ang": "1 C at 1.938, 2 C at 2.046, 2 C at 2.079", "bader_charge_e": 1.52}, {"element": "V", "depth_ang": 1.53, "neighbours_ang": "1 C at 1.939, 1 C at 2.038, 1 C at 2.052, 2 C at 2.080", "bader_charge_e": 1.52}], "structure": {"cell_ang": [[0.0, 4.145, 0.0], [-5.861, 0.0, 0.0], [0.0, 0.0, 28.6]], "atoms_ang": ["V 2.939 -4.146 6.492", "C 1.475 -4.146 7.655", "V 7.430 -6.218 7.799", "C 2.938 -2.073 6.278", "V 4.309 -6.218 7.805", "C 2.935 -6.218 9.173", "V 8.798 -8.290 9.277", "C 4.402 -4.146 7.654", "V 5.872 -8.290 9.024", "C 4.409 -8.290 10.643", "V 10.256 -10.362 10.643", "C 5.867 -6.218 9.119", "V 7.326 -10.362 10.637", "C 5.864 -10.362 12.085", "V 11.719 -12.435 12.077", "C 7.319 -8.290 10.643", "V 8.799 -12.435 12.162", "C 7.327 -12.435 13.577", "V 13.188 -14.507 13.577", "C 8.791 -10.362 12.106", "V 10.257 -14.507 13.577", "C 8.792 -14.507 15.042", "V 14.653 -16.579 15.042", "C 10.257 -12.435 13.577", "V 11.723 -16.579 15.042", "C 10.258 -16.579 16.513", "V 16.111 -18.652 16.457", "C 11.723 -14.507 15.042", "V 13.191 -18.652 16.543", "C 11.730 -18.652 17.976", "V 17.585 -20.724 17.983", "C 13.185 -16.579 16.534", "V 14.654 -20.724 17.976", "C 13.182 -20.724 19.500", "V 19.038 -22.796 19.595", "C 14.640 -18.652 17.976", "V 16.112 -22.796 19.342", "C 14.648 -22.796 20.965", "V 20.602 -24.869 20.815", "C 16.114 -20.724 19.446", "V 17.481 -24.869 20.820", "C 16.111 -24.869 22.341", "V 21.971 -26.941 22.127", "C 17.574 -22.796 20.964"]}}, "notes_on_the_results": {"doubts": ["From either of two starts, a single point for PBEsol's value kept under half the moments of the state that it repeats, so it may be another magnetic state's.", "r²SCAN gave the host's atoms at the faces moments of up to 1.04 μB, though the crystal isn't a magnet. It tends to overstate metals' magnetism."]}, "run_times": ["r²SCAN relaxation of the crystal, in VASP (2 atoms): 183 s on 16 vCPUs (AMD EPYC).", "a search of cuts and their faces on the learned potential PET-MAD (22 atoms): 85 s on 16 vCPUs (Intel Xeon).", "r²SCAN relaxation of a slab, in VASP, 4 runs (22 to 44 atoms): 920 to 5,642 s each on 32 vCPUs (AMD EPYC, Intel Xeon).", "r²SCAN trial of moments, in VASP, 2 runs (22 to 44 atoms): 1,017 to 2,888 s each on 32 vCPUs (AMD EPYC).", "r²SCAN relaxation of a slab, from a shake, in VASP (22 atoms): 2,511 s on 32 vCPUs (AMD EPYC).", "r²SCAN single point of the closed cell, in VASP (22 atoms): 871 s on 32 vCPUs (Intel Xeon).", "r²SCAN single point of a slab, in VASP, 4 runs (22 to 44 atoms): 887 to 3,138 s each on 32 vCPUs (AMD EPYC, Intel Xeon).", "r²SCAN single point of a partly opened cut, in VASP, 11 runs (22 atoms): 1,027 to 10,089 s each on 32 vCPUs (AMD EPYC, Intel Xeon).", "PBEsol relaxation of the crystal, in VASP (2 atoms): 30 s on 16 vCPUs (Intel Xeon).", "PBEsol single point of the closed cell, in VASP (22 atoms): 780 s on 32 vCPUs (AMD EPYC).", "PBEsol single point of a slab, in VASP, 5 runs (22 to 44 atoms): 530 to 1,831 s each on 32 vCPUs (AMD EPYC, Intel Xeon).", "PBEsol single point of a partly opened cut, in VASP (22 atoms): 712 s on 32 vCPUs (AMD EPYC).", "RPBE relaxation of the crystal, in VASP (2 atoms): 38 s on 16 vCPUs (AMD EPYC).", "RPBE single point of the closed cell, in VASP (22 atoms): 705 s on 32 vCPUs (AMD EPYC).", "RPBE single point of a slab, in VASP, 5 runs (22 to 44 atoms): 333 to 1,992 s each on 32 vCPUs (AMD EPYC).", "RPBE single point of a partly opened cut, in VASP (22 atoms): 470 s on 32 vCPUs (Intel Xeon).", "r²SCAN+rVV10 single point of the closed cell, in VASP (22 atoms): 395 s on 32 vCPUs (AMD EPYC).", "r²SCAN+rVV10 single point of a slab, in VASP, 4 runs (22 to 44 atoms): 701 to 1,971 s each on 32 vCPUs (AMD EPYC, Intel Xeon).", "r²SCAN+rVV10 single point of a partly opened cut, in VASP (22 atoms): 954 s on 32 vCPUs (Intel Xeon).", "a search of faces in a wider cell on the learned potential PET-MAD, 6 runs (44 atoms): 334 to 925 s each on 16 vCPUs (AMD EPYC, Intel Xeon).", "r²SCAN phonons and stiffness of the unstrained crystal, in VASP (32 atoms): 2,044 s on 32 vCPUs (Intel Xeon)."]}